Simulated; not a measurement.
{"formula": "CuGa5", "space_group": "I4/mcm", "property": "electric field gradients and quadrupole couplings", "method": {"name": "r²SCAN", "program": "dft", "known_error": "In our tests on 74 crystals, 83 quadrupole couplings of various elements lay typically 10% from the measured ones, and within 25% four times in five, though small ones can be far off."}, "caution": "Some of these results are doubtful; see the notes after them.", "structure": {"cell": {"a": 6.332, "c": 9.942}, "sites": [["Cu", "4a", 0, 0, 0.25], ["Ga", "4c", 0, 0, 0], ["Ga", "16l", 0.1492, 0.6492, 0.1396]], "relaxed_in": "r²SCAN", "starting_structure": "a calculated one from the Alexandria database"}, "values": {"sites": null}, "ground_state": {"method": "r²SCAN", "program": "dft", "energy_above_hull_meV_per_atom": 75, "magnetic_order": "none"}, "notes_on_the_results": {"notes": ["The gradients are for atoms at rest. Vzz is the tensor's principal value of largest size, in 10²¹ V/m², and η its asymmetry. C_Q is the size of eQVzz/h, for ⁶³Cu, which has spin 3/2 and Q = −220 mb (Stone, IAEA, INDC(NDS)-0833, 2021). A site's number counts its element's sites in the structure's order. None is given as a value, since a gradient at Cu didn't settle.", "The gradient at Cu didn't settle, since its Vzz of about +0.01 changes by 0.34 on a coarser mesh of k-points.", "Vzz at other sites: Ga1 −5.72, Ga2 −1.42.", "At another element's site that isn't called unsure, a coarser mesh of k-points may change the gradient by up to a quarter, or by 0.04 × 10²¹ V/m² where it is small."]}, "run_times": {"this_property": ["r²SCAN single point with electric field gradients (12 atoms, 10×10×10 k-mesh): 14 s on 16 vCPUs (AMD EPYC).", "r²SCAN single point with electric field gradients (12 atoms, 432 k-points): 21 s on 4 vCPUs (AMD EPYC).", "Together these used 5.1 vCPU-minutes."]}}